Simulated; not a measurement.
{"formula": "ZnSnO3", "space_group": "R3c", "property": "lattice thermal conductivity", "of": {"temperature_K": 600}, "method": {"name": "the phonons' Boltzmann equation with three-phonon, four-phonon and isotope scattering, and wave-like tunnelling between branches, on forces from r²SCAN", "program": "Our DFT code, phono3py 4.13 and FourPhonon 1.3, with our own scripts for the force constants", "known_error": "In our test of r²SCAN near 300 K on 7 crystals with such strongly damped phonons, it was typically a factor of 1.4 from the measured value, and mostly too low."}, "notes": ["The crystal is taken as perfectly ordered, and any mixing of its elements on one kind of site, as in a solid solution, would usually lower the conductivity, and greatly if their masses differ widely.", "The conductivity is a mean over directions, for the perfect lattice as it is at 0 K, whether or not that survives to this temperature.", "The force constants were fitted to the forces in 142 randomly displaced supercells, with Born charges found by perturbation theory in our DFT code with r²SCAN.", "The strongest bonds set the cubic forces' share, which says little of a loosely held atom.", "The carriers' medians are weighted by the heat that each mode carries, and that of the free path needn't be the product of the other two. These medians follow whichever modes still carry the heat, so more scattering can raise them.", "Branches are counted from the lowest at each wavevector.", "The phonons' mesh has 1,089 wavevectors, and a listed mode's share of the heat is that of all its equivalent wavevectors together. The modes nearest Γ also stand for the longer waves that the mesh misses, so their shares, and those of the lowest frequencies, depend on the mesh. The four-phonon rates are sampled at random, so the lifetime and share of a mode that is scattered mostly that way can be far off.", "Tunnelling between branches is in the conductivity, and is left out of the shares of the heat and of the medians. Tunnelling isn't calculated again for any figure in grains, with one isotope or without four-phonon scattering.", "The grains' walls are taken to scatter every phonon.", "Wavevectors q are in the reciprocal axes of the conventional cell.", "The values leave out spin–orbit coupling.", "The remaining notes are on the crystal's structure and ground state.", "The gap of an oxide of Zn, Cd, In or tetravalent Sn in r²SCAN is often half the real one."], "caution": "Some of these results are doubtful; see the notes after them.", "values": {"conductivity_W_per_m_K": 3.8, "conductivity_by_axis_W_per_m_K": {"a": 3.7, "b": 3.7, "c": 4.1}, "isotopically_pure_conductivity_W_per_m_K": 3.8, "conductivity_in_100_nm_grains_W_per_m_K": 2.9, "lattice_thermal_diffusivity_mm2_per_s": 1.1, "isochoric_heat_capacity_MJ_per_m3_K": 3.43, "heat_carriers": {"median_free_path_nm": 24, "median_speed_km_per_s": 3.3, "median_lifetime_ps": 6.4, "percent_of_heat_capacity_that_carries_half_the_heat": 0.4}, "frequency_below_which_heat_is_carried_cm-1": {"50%": 65, "90%": 226}, "percent_of_heat_by_frequency_cm-1": {"0 to 50": 42, "50 to 100": 29, "100 to 150": 9, "150 to 200": 9, "200 to 250": 3, "250 to 300": 3, "300 to 350": 2, "over 350": 4}, "percent_of_heat_by_branch": {"1": 19, "2": 30, "3": 26, "4": 3, "5": 1, "6": 2, "7 to 30": 20}, "modes_that_carry_the_most_heat": [{"branch": 3, "at": "q = (1/11, 0, 0)", "equivalent_wavevectors": 6, "frequency_cm-1": 46, "speed_km_per_s": 6.8, "lifetime_ps": 18, "percent_of_heat": 8.5}, {"branch": 2, "at": "q = (1/11, 0, 0)", "equivalent_wavevectors": 6, "frequency_cm-1": 24, "speed_km_per_s": 3.6, "lifetime_ps": 48, "percent_of_heat": 6.3}, {"branch": 3, "at": "q = (0, 0, 1/3)", "equivalent_wavevectors": 2, "frequency_cm-1": 50, "speed_km_per_s": 6.1, "lifetime_ps": 30, "percent_of_heat": 5.3}, {"branch": 2, "at": "q = (1/11, 0, 1/3)", "equivalent_wavevectors": 6, "frequency_cm-1": 36, "speed_km_per_s": 3.4, "lifetime_ps": 36, "percent_of_heat": 4.3}, {"branch": 1, "at": "q = (0, 1/11, 1/3)", "equivalent_wavevectors": 6, "frequency_cm-1": 36, "speed_km_per_s": 3.3, "lifetime_ps": 28, "percent_of_heat": 3.2}, {"branch": 1, "at": "q = (1/11, 0, 0)", "equivalent_wavevectors": 6, "frequency_cm-1": 23, "speed_km_per_s": 3.3, "lifetime_ps": 26, "percent_of_heat": 2.9}, {"branch": 3, "at": "q = (0, 1/11, 1/3)", "equivalent_wavevectors": 6, "frequency_cm-1": 66, "speed_km_per_s": 6.1, "lifetime_ps": 6.6, "percent_of_heat": 2.6}, {"branch": 3, "at": "q = (1/11, 0, 1/3)", "equivalent_wavevectors": 6, "frequency_cm-1": 66, "speed_km_per_s": 6.1, "lifetime_ps": 6.3, "percent_of_heat": 2.5}], "heat_capacity_weighted_anharmonic_linewidth_percent_of_frequency": 5.2, "cubic_forces_at_classical_thermal_displacements_percent_of_harmonic": 21, "four_phonon_percent_of_heat_carrying_phonons_scattering": 23, "tunnelling_percent_of_conductivity": 17}, "structure": {"cell": {"a": 5.27, "c": 14.021}, "sites": [["Zn", "6a", 0, 0, 0], ["Sn", "6a", 0, 0, 0.2179], ["O", "18b", 0.0358, 0.3569, 0.2876]], "relaxed_in": "r²SCAN", "starting_structure": "a calculated one from the Materials Project"}, "ground_state": {"method": "r²SCAN", "program": "our DFT code", "energy_above_hull_meV_per_atom": 32, "magnetic_order": "none"}, "notes_on_the_results": {"notes": ["The conductivity would be 26% higher without four-phonon scattering, and unchanged in the relaxation-time approximation.", "Our own correction for the longest sound waves, which phono3py's mesh samples poorly, gives 14% of the conductivity.", "At 600 K its phonons are strongly damped. Heat then also shifts their frequencies, which is left out, and can change the value by a third or more.", "A separate calculation of its harmonic spectrum, by frozen waves, found no imaginary mode at its own wavevectors.", "The remaining notes are on the crystal's structure and ground state.", "Only estimates put some other structures of this formula higher, so one may still be lower. They rest partly on a stored DFT result in VASP's r²SCAN+rVV10, shifted by a fit to the scale of our DFT code's r²SCAN, and partly on a structure that a learned potential relaxed, and DFT didn't."]}, "run_times": {"this_property": ["Drawing of randomly displaced supercells: 3 s on 4 vCPUs (Intel Xeon).", "Our DFT code, r²SCAN single point, 92 runs: from 7 s (40 atoms, 18 k-points) to 52 s (50 atoms, 16 k-points) on 16 vCPUs, summing to 24 min.", "Our DFT code, r²SCAN single point, 54 runs: from 18 s (30 atoms, 18 k-points) to 65 s (40 atoms, 12 k-points) on 4 vCPUs (Intel Xeon), summing to 26 min.", "Our DFT code, r²SCAN DFPT permittivity and Born charges with their ground state (10 atoms, 5×5×5 k-mesh, 6×6×6 k-mesh for the field's response in a reduced basis): 68 s on 16 vCPUs (Intel Xeon).", "phono3py and FourPhonon, phonon Boltzmann transport with three-phonon scattering and randomly sampled four-phonon processes, after a fit of force constants to given forces (10 atoms, 1,089 three-phonon q-points): 4.2 min on 16 vCPUs (Intel Xeon).", "Together these used 9.5 vCPU-hours."]}}